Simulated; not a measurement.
{"formula": "La2Al", "space_group": "P-62m", "property": "plasma frequency and Fermi velocity", "method": {"name": "r²SCAN", "program": "The DFT code and BoltzTraP2 26.3.1", "known_error": "In our tests on 28 metals, its plasma frequencies missed the measured ones by 13% in the median and were mostly too high, most of all in the magnets Fe and FeSn, at 1.7 and 2.6 times the measured."}, "notes": ["BoltzTraP2 interpolated the bands from 176 irreducible k-points. The sums over the Fermi surface are at 300 K, without spin–orbit coupling. The plasma frequency is Drude's, unscreened. All electrons are taken to have one mean free path λ, which isn't calculated. Correlations that make electrons heavier are left out.", "These are the figures of the magnetic order that is given, and can change much with that order."], "caution": "The crystal's structure or ground state is in some doubt; see the notes after the results.", "structure": {"cell": {"a": 8.424, "c": 4.723}, "sites": [["La", "3f", 0.4116, 0, 0], ["La", "3g", 0.739, 0, 0.5], ["Al", "1a", 0, 0, 0], ["Al", "2d", "1/3", "2/3", 0.5]], "relaxed_in": "r²SCAN", "starting_structure": "a calculated one from the Alexandria database"}, "values": {"plasma_frequency_eV": 1.79, "rms_fermi_velocity_1e5_m_per_s": 2.32, "resistivity_times_mean_free_path_1e-16_ohm_m2": 38.9, "lowest_plasma_frequency_eV": 1.43, "highest_plasma_frequency_eV": 2.35, "resistivity_times_mean_free_path_along_best_axis_1e-16_ohm_m2": 22.6, "resistivity_times_mean_free_path_along_worst_axis_1e-16_ohm_m2": 60.8, "spin_polarisation_of_current_percent": 88}, "ground_state": {"method": "r²SCAN", "program": "dft", "energy_above_hull_meV_per_atom": 48, "magnetic_order": "ferromagnetic", "kind_of_order_is_decided_in_this_method": false}, "notes_on_the_results": {"notes": ["The plasma frequency is 1.43 eV in the ab plane and 2.35 along c, with a root mean square of 1.79.", "The resistivity times λ is 60.8 × 10⁻¹⁶ Ω m² in the ab plane and 22.6 along c, with a harmonic mean of 38.9.", "The mean plasma frequency is 1.74 eV for the majority spin and 0.45 eV for the minority spin, which add in squares. In these sums the two spins have 0.65 and 0.09 states per eV and atom, with root-mean-square velocities of 2.40 and 1.67 × 10⁵ m/s. With one relaxation time, the current's spin polarisation is 88%, in favour of the majority spin.", "The remaining notes are on the crystal's structure and ground state.", "Another structure of this formula, one built by analogy with a form of Pr₂Al, in space group Pnma, lies 31 meV per atom below the crystal.", "The magnetic order is undecided, since the lowest states are too close to rank with confidence. DFT often gives a metal weak moments that the real one lacks, so this one's may not be real."]}, "run_times": {"this_property": ["r²SCAN single point with band energies, 5 runs (9 atoms, 396 k-points, spin-polarised): from 40 s (bands at 42 k-points) to 2.1 min (bands at 320 k-points) on 16 vCPUs (Intel Xeon), summing to 6.1 min.", "BoltzTraP2, band interpolation and Boltzmann transport, 3 runs (9 atoms, 16 bands): from 4 s (80 irreducible k-points) to 5 s (42 irreducible k-points) on 4 vCPUs (AMD EPYC), summing to 13 s.", "Together these used 98 vCPU-minutes."]}}